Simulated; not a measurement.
{"formula": "YCoIn4", "space_group": "Cmcm", "property": "orbital make-up of the electronic states", "method": {"name": "r²SCAN, with Löwdin's projections of the states", "program": "our DFT code", "known_error": "In our tests on 61 crystals, our DFT code and VASP agreed within 0.05 eV on a centre and 1 point on a share nine times in ten, but another choice of orbitals often changes a share by 10 to 60% of itself, and typically moves a centre by 0.1 eV, or by 0.3 for an early metal's d and 0.7 for a metal's p."}, "notes": ["Our DFT code projects the states on free atoms' orbitals, made orthogonal by Löwdin's method, and our own script averages over energy, so counts and shares are approximate.", "A shell's centre is the mean energy of the middle 80% of its filled states, over all its element's atoms, and its marks are the means around their 10% and 90% points. Its count includes its share of the bonds, so a formally empty shell has one too.", "Energies are from the Fermi level, and states are counted down to −12 eV, or −17 for Y 4d, In 5s and In 5p. A shell may have gaps between its marks, so its centre is a mean and needn't be a level. Weight in a distant band can pull a mark far out, and the centre too.", "Densities of states are of both spins, and are converged to about 5%, except beside narrow peaks and in dips. Those at the Fermi level are averaged over about 0.1 eV, so beside a steep edge they take in its tail.", "The rest of the states lies in shells that aren't named, such as most elements' outer s, or in no orbital, as between the atoms. Most metals' empty p shells aren't projected on, so their neighbours' counts and shares take in part of that weight.", "The d shell of Y is wide enough to take in part of the neighbours' states, so its weight in the filled states and at the Fermi level can be too high.", "These states are calculated without spin–orbit coupling, which would split In 5p.", "The remaining notes are on the crystal's structure and ground state.", "r²SCAN puts the magnetic metals Cr, Fe and Co too low in energy beside many of their compounds, so one that has been made can seem unstable, most of all where that element is among its competing phases."], "caution": "The crystal's structure or ground state is in some doubt; see the notes after the results.", "structure": {"cell": {"a": 4.367, "b": 16.472, "c": 7.284}, "sites": [["Y", "4c", 0, 0.3724, 0.25], ["Co", "4c", 0, 0.7277, 0.25], ["In", "4a", 0, 0, 0], ["In", "4c", 0, 0.5717, 0.25], ["In", "8f", 0, 0.1868, 0.0481]], "relaxed_in": "r²SCAN", "starting_structure": "a guess, made by putting other elements into a known structure and scaling its cell"}, "values": {"filled_shells": {"Y 4d": {"electrons_per_atom": 2.1, "centre_eV": -2.23, "lower_mark_eV": -6.1, "upper_mark_eV": -0.4}, "Co 3d": {"electrons_per_atom": 8.0, "centre_eV": -1.54, "lower_mark_eV": -2.8, "upper_mark_eV": -0.5}, "In 5s": {"electrons_per_atom": 1.1, "centre_eV": -5.77, "lower_mark_eV": -9.0, "upper_mark_eV": -2.0}, "In 5p": {"electrons_per_atom": 2.1, "centre_eV": -3.34, "lower_mark_eV": -7.6, "upper_mark_eV": -0.8}}, "states_at_the_fermi_level_per_eV_per_atom": 0.36, "mean_states_per_eV_per_atom_in_ranges_from_the_fermi_level": {"−1.5 to 0 eV": 0.8, "−0.3 to 0 eV": 0.46, "0 to 0.3 eV": 0.37, "0 to 1.5 eV": 0.46}, "shares_at_the_fermi_level_percent": {"Co 3d": 36, "In 5p": 35, "Y 4d": 17, "In 5s": 8, "the rest": 4}, "states_at_the_fermi_level_per_eV_per_atom_of_its_element": {"Y 4d": 0.37, "Co 3d": 0.78, "In 5s": 0.042, "In 5p": 0.19}}, "ground_state": {"method": "r²SCAN", "program": "our DFT code", "energy_above_hull_meV_per_atom": 72, "magnetic_order": "antiferromagnetic"}, "notes_on_the_results": {"notes": ["Within 1.5 eV of the Fermi level the density of states, per eV and atom and averaged over about 0.1 eV, is highest (1.02) at −0.80 eV. It stays above half of that from −2.88 to −0.23 eV, which reaches beyond those 1.5 eV. Within 1.5 eV of the Fermi level it is lowest (0.36) at +0.15 eV.", "The remaining notes are on the crystal's structure and ground state.", "Only some starts reach its moments, and DFT often gives such a metal moments that the real one lacks, so this one's may not be real."]}, "run_times": {"this_property": ["Our DFT code, r²SCAN single point with density of states (24 atoms, 5×5×5 k-mesh, 576-point k-mesh for the density of states, spin-polarised): 8.1 min on 16 vCPUs (AMD EPYC)."]}}